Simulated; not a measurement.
{"formula": "Y2SnTe", "space_group": "R-3m", "property": "optical response and colour of a metal", "method": {"name": "r²SCAN+rVV10", "program": "dft", "known_error": "In our tests on 21 metals, its reflectance near 633 nm missed the measured one by 4 percentage points in the median, but by 19 to 28 in copper, TiN and AuAl₂, and in an earlier test by 38 in VN."}, "notes": ["The spectrum is that of independent particles, without local fields or spin–orbit coupling. The free electrons' damping isn't calculated, but taken as 0.1 eV. The transitions between bands are smeared by 0.1 eV, and their lifetimes, which would smooth peaks and dips, are left out.", "A reflectance is a flat surface's at normal incidence, and the colour is that of its mirror reflection in daylight. They and ε are means over polarisations. The film is free-standing and has that mean ε, and the sunlight is AM1.5G. The sphere is far smaller than the wavelength, and a value for a range is a mean over photon energy.", "The lowest plasmon is taken as the first energy at which ε₁ rises through zero with an ε₂ under 2, or under 5 if that zero is sharp. The strongest peak of energy loss can lie far higher. Over 8 eV ε₁ often grazes zero, so the plasmon can be many eV wide, and another zero could have counted. Its energy hasn't been tested against measurement."], "values": {"unscreened_plasma_energy_of_free_electrons_eV": 2.22, "least_unscreened_plasma_energy_over_polarisations_eV": 2.07, "polarisation_of_plasmon_and_onset": "none, as they are those of the mean ε", "lowest_plasmon_eV": 14.62, "interband_onset_eV": null, "reflectance_percent": {"450 nm": 35, "550 nm": 38, "633 nm": 39, "650 nm": 40}, "permittivity_at_633_nm": {"ε1": 5.5, "ε2": 12}, "interband_ε2": {"0.5 eV": 14, "0.75 eV": 13, "1 eV": 15, "1.25 eV": 15, "1.5 eV": 14, "2 eV": 11, "3 eV": 9.3, "5 eV": 8.2}, "colour_CIELAB": {"L*": 68, "a*": 0, "b*": 3, "C*": 3}, "sunlight_absorbed_by_an_opaque_piece_percent": 59, "daylight_through_a_10_nm_film_percent": 38, "width_of_hyperbolic_range_eV": 0.0, "absorption_of_a_small_sphere_in_water_um2_per_um3": {"400 to 700 nm": 15, "700 to 1350 nm": 6.2}, "mean_interband_ε2_from_800_to_2500_nm": 14}, "structure": {"cell": {"a": 4.374, "c": 21.61}, "sites": [["Y", "6c", 0, 0, 0.2549], ["Sn", "3a", 0, 0, 0], ["Te", "3b", 0, 0, 0.5]], "relaxed_in": "r²SCAN+rVV10", "starting_structure": "a calculated one from the Alexandria database"}, "ground_state": {"method": "r²SCAN+rVV10", "program": "dft", "energy_above_hull_meV_per_atom": 12, "magnetic_order": "none"}, "notes_on_the_results": {"notes": ["The free electrons' plasma energy is 2.22 eV (2.3 across c and 2.1 along c). The mean ε₁ first rises through zero at 0.41 eV, but with an ε₂ of 17 that is too damped to count as a plasmon. The lowest zero that is sharp, or has little loss, is the plasmon at 14.62 eV.", "Up to 8 eV, the mean ε₂ of the transitions between bands has a local peak of 16 at 1.1 eV. It is already over 1 at 0.3 eV, the lowest energy that is looked at, so no onset is given. A clear window, in which it stays under 1 just above the plasmon, is looked for only where the plasmon lies under 5 eV.", "At 633 nm, depending on the polarisation, it reflects 38% across c and 42% along c, a contrast of 4 points.", "The absorption of a small sphere of it in water has no strong, clear peak between 0.5 and 5 eV, but rises to 51 μm² per μm³ by 5 eV. The sphere's plasmon needs ε₁ near −3.5 and a small ε₂.", "From 5.85 eV to 6.43 eV, ε₁ is negative for one polarisation and positive for another, and that is the widest of several such stretches. But to count as hyperbolic it has to be larger in size than ε₂ in both, and no such range is 0.05 eV wide. Within that stretch it comes nearest at 6.20 eV, where ε is −1.6 + 6.7i across c and 1.2 + 6.8i along c.", "The remaining notes are on the crystal's structure and ground state.", "The crystal lies 12 meV per atom above another structure of this formula, one from Alexandria in space group I4_1/amd."]}, "run_times": {"this_property": ["r²SCAN+rVV10 single point with independent-particle optics (4 atoms, 500 k-points, 70 bands, k·p interpolation between the k-points): 28 s on 4 vCPUs (AMD EPYC)."]}}